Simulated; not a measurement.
{"subject": "AlSb with Se on 3.12% of the Sb sites (5.4×10²⁰ cm⁻³)", "series": ["Dopants on 3.12% of the Sb sites of AlSb (5.4×10²⁰ cm⁻³)", "Se on Sb in AlSb"], "host": {"name": "AlSb", "space_group": "F-43m", "conventional_vectors_ang": {"a": [6.158, 0.0, 0.0], "b": [0.0, 0.0, 6.158], "c": [0.0, -6.158, 0.0]}, "about": "Its lattice was relaxed beforehand in our DFT code, with r²SCAN+rVV10.", "conduction_edge_at": "0.88 of the way from Γ to X", "valence_edge_at": "Γ"}, "cell": {"about": "One neutral dopant in a periodic cell with the undoped lattice, so the dopants form an ordered array, all of them substitutional, with no pairs, clusters or compensating defects. It doesn't show whether so much can be dissolved, or how much of it would be active in a real sample. In particular, one neutral dopant can't form a negative DX centre by taking another's electron.", "formula": "Al32Sb31Se", "nearest_dopants_apart_ang": 12.3, "vectors_ang": [[12.316, 0.0, 0.0], [0.0, 12.316, 0.0], [0.0, 0.0, 12.316]]}, "structure": {"method": "r²SCAN in VASP 6.6.1 (our patched build), on a k-mesh of 3×3×3, through Γ, with our own optimiser. PBEsol first relaxed 6 starts with no symmetry in a cell of 64 atoms: the dopant on its site, with its neighbours moved out or in, with a bond broken in either of two ways, and shaken. r²SCAN then relaxed the lowest few there, each with the symmetry that it nearly had, and the best once more with no symmetry and a bond stretched. A form with less symmetry is taken only if it's lower by about 0.03 eV. In r²SCAN, a dopant whose valence differs from the replaced atom's began with a moment, and unless one is given lost it, or was lower without it. A hybrid's own relaxation, which wasn't run, might trap a carrier that this leaves free.", "site": "Sb site, beside 4 Al", "point_group": "-43m", "keeps_the_site's_symmetry": true, "dopant's_move_ang": 0.0, "bonds_ang": ["Al 2.610", "Al 2.610", "Al 2.610", "Al 2.610"], "the_replaced_atom's_bonds_ang": ["Al 2.667", "Al 2.667", "Al 2.667", "Al 2.667"], "atoms_near_the_dopant_ang": ["Se 0.000 0.000 0.000", "Al -1.507 1.507 1.507", "Al -1.507 -1.507 -1.507", "Al 1.507 1.507 -1.507", "Al 1.507 -1.507 1.507"]}, "lattice_strain": {"method": "r²SCAN in VASP 6.6.1 (our patched build): the doped cell's stress, less the undoped cell's and corrected for the plane waves' cutoff and the forces left on its atoms, over the host's stiffness. This is the strain that would free the cell, to first order, averaged over the dopant's orientations. It includes the free carriers' own effect. The bands below are at the undoped lattice, and the gap's further change is the undoped host's under this strain, in r²SCAN.", "known_error": "Against measured lattices, for 17 dopants in Si, Ge, diamond, GaAs, GaSb and two oxides, the median error in the strain over the dopants' density was 0.25 Å³, or 9%, with every sign right, which passed our check. In those oxides, Nb's in SrTiO₃ was 1% too large, and Sn's in In₂O₃ 37% too small. It has no layered host.", "mean_linear_strain_percent": -0.177, "linear_strain_over_the_dopants'_density_ang3": -3.32, "gap's_further_change_eV": -0.007}, "bands": {"method": "Each method is a self-consistent run in VASP 6.6.1 (our patched build) on the structure above, with a Gaussian smearing of 0.08 eV and no spin–orbit coupling. Our own script unfolds its orbitals by projecting them on the host's Bloch states. A doped cell's band edge is where most of the weight of the host's edge state has gone, so the dopant's own states may lie in the gap beyond it. Where the dopant splits degenerate states, an edge or valley is the mean of those that fold onto one k-point of the cell. Changes are from the same cell with no dopant, and an edge's own shift is against the mean potential at the cores of the host's atoms beyond the dopant's neighbours. A share on an atom is that of the weight within all the atoms' spheres. Carriers count as free where over half of their orbital (or 35%, if that gives a whole number of them) lies on the host's few states nearest the edge, or nearly all on its nearest dozen, and the edge itself holds some. Two filled orbitals that share one such state evenly count as one. The plane waves reach 330 eV, with the PAW files Al_GW, Sb_GW and Se_GW.", "known_error": "Which of a dopant's carriers are bound, and its own levels, weren't checked against measurements, and one dopant in a cell can't be a mixture of charge states. Mo on 6.25% of In₂O₃'s In sites has no free electrons here in HSE06, though measured Mo-doped films have 2 to 5×10²⁰ cm⁻³. In our tests on F in ZnO and Al in Si, a cutoff of 620 eV with finer grids moved the meta-GGAs' change of gap, Fermi level and mass by at most 1%. For Al in 54 atoms of Si, a finer k-mesh moved HSE06's by 3%, 1% and under 1%. The array's shape matters. For 147 dopants in two shapes of cell, scaled to one concentration, r²SCAN's change of gap differed by a median of 0.012 eV (28% of it), and for one in ten by over 0.04 eV, or more than its own size.", "HSE06, a screened hybrid": {"k_mesh": "2×2×2, shifted off Γ", "spin": "It was run without spin.", "outcome": "The dopant mixes so strongly with the host's conduction band that its electrons are neither clearly free nor clearly bound, so they are given no number, Fermi level or mass.", "undoped_gap_eV": 1.739, "conduction_edge": {"note": "It isn't well defined, since the dopant spreads its weight over levels that lie well apart.", "split_between": [{"shift_eV": -0.151, "weight_percent": 42}, {"shift_eV": 0.059, "weight_percent": 56}]}, "valence_edge": {"shift_eV": -0.056, "weight_kept_percent": 97, "on_the_dopant_percent": 0.8}, "next_valleys": [{"band": "conduction", "at": "L", "from_the_edge_when_undoped_eV": 0.191, "change_eV": null}, {"band": "conduction", "at": "Γ", "from_the_edge_when_undoped_eV": 0.527, "change_eV": null}]}, "r²SCAN, a meta-GGA": {"k_mesh": "6×6×6, shifted off Γ", "spin": "It was run without spin.", "outcome": "The dopant mixes so strongly with the host's conduction band that its electrons are neither clearly free nor clearly bound, so they are given no number, Fermi level or mass.", "undoped_gap_eV": 1.469, "conduction_edge": {"note": "It isn't well defined, since the dopant spreads its weight over levels that lie well apart.", "split_between": [{"shift_eV": -0.119, "weight_percent": 51}, {"shift_eV": 0.07, "weight_percent": 47}]}, "valence_edge": {"shift_eV": -0.055, "weight_kept_percent": 97, "on_the_dopant_percent": 0.8}, "next_valleys": [{"band": "conduction", "at": "L", "from_the_edge_when_undoped_eV": 0.229, "change_eV": null}, {"band": "conduction", "at": "Γ", "from_the_edge_when_undoped_eV": 0.626, "change_eV": null}]}, "TASK, a meta-GGA made for band gaps": {"k_mesh": "6×6×6, shifted off Γ", "spin": "It was run without spin.", "outcome": "The dopant mixes so strongly with the host's conduction band that its electrons are neither clearly free nor clearly bound, so they are given no number, Fermi level or mass.", "undoped_gap_eV": 2.083, "conduction_edge": {"note": "It isn't well defined, since the dopant spreads its weight over levels that lie well apart.", "split_between": [{"shift_eV": -0.138, "weight_percent": 56}, {"shift_eV": 0.071, "weight_percent": 40}]}, "valence_edge": {"shift_eV": -0.057, "weight_kept_percent": 97, "on_the_dopant_percent": 0.7}, "next_valleys": [{"band": "conduction", "at": "L", "from_the_edge_when_undoped_eV": 0.373, "change_eV": null}, {"band": "conduction", "at": "Γ", "from_the_edge_when_undoped_eV": 0.956, "change_eV": null}]}, "LAK, a meta-GGA made for gaps and bonding": {"k_mesh": "6×6×6, shifted off Γ", "spin": "It was run without spin.", "outcome": "The dopant mixes so strongly with the host's conduction band that its electrons are neither clearly free nor clearly bound, so they are given no number, Fermi level or mass.", "undoped_gap_eV": 1.645, "conduction_edge": {"note": "It isn't well defined, since the dopant spreads its weight over levels that lie well apart.", "split_between": [{"shift_eV": -0.12, "weight_percent": 48}, {"shift_eV": 0.065, "weight_percent": 48}]}, "valence_edge": {"shift_eV": -0.057, "weight_kept_percent": 97, "on_the_dopant_percent": 0.8}, "next_valleys": [{"band": "conduction", "at": "L", "from_the_edge_when_undoped_eV": 0.216, "change_eV": null}, {"band": "conduction", "at": "Γ", "from_the_edge_when_undoped_eV": 0.706, "change_eV": null}]}}, "repeat_in_a_second_code": {"method": "This case was drawn to be run in PBEsol in both VASP and Quantum ESPRESSO 7.5 (PseudoDojo's norm-conserving potentials, at 90 Ry), on the same structure and k-points. That tests the programs and potentials, and not the functional or our unfolding, since both take VASP's weights. Nor are these strains predictions, as the atoms aren't at rest in PBEsol.", "linear_strain_over_the_dopants'_density_ang3": {"VASP": -3.14, "Quantum ESPRESSO": -2.97, "difference_percent": 5}}, "run_times": ["PBEsol bands of the doped cell in Quantum ESPRESSO (64 atoms): 1,523 s on 32 vCPUs (Intel Xeon).", "PBEsol bands of the undoped cell in Quantum ESPRESSO (64 atoms): 1,170 s on 32 vCPUs (Intel Xeon)."]}